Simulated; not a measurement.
{"series": "the passivants of one O vacancy (at O181, a vacancy of O) in a stack of amorphous Al₂O₃ on bixbyite In₂O₃(001), by the passivant", "what_changes": "the passivant", "about": "These values are gathered from the members' own records, and the series may have further members that aren't given here. A pair of members is compared in the methods that have both. The methods disagree on it if two put it in opposite orders, each by more than any stated margin, and it's otherwise too close to tell if one is within that margin. Signs are counted likewise. A percentage is null where the mean size is within the margin. Agreement between methods doesn't show that they're right.", "quantities": [{"quantity": "the binding energy against the free atoms or radicals, in eV, with the Fermi level at mid-gap in bixbyite In₂O₃", "methods_and_checks": ["Plane-wave PAW DFT, with waves that fade out about a cutoff of 510 eV and end at 561, the one k-point (¼, ¼, ¼) and 0.01 eV of Gaussian smearing. The meta-GGA r²SCAN and the screened hybrid HSE06 each relaxed all the atoms, at a fixed lattice. The learned potential PET-MAD proposed the forms. Each defect is in its lowest held charge, and a group such as OH is whole unless a note says otherwise. A layer's band edges are calculated apart, in the same functional on a k-mesh, and lined up by the potential at its inner atoms. They are the bulk material's, and lack a thin layer's confinement, though a monolayer's are those of the lone sheet. A crystal's have r²SCAN's shift from spin–orbit coupling, which nothing else has, and a glass's lie in the tails of its bands. Against 10 measured activation energies of H₂'s reaction with dangling bonds and of the H's loss, with zero-point terms, HSE06 was 0.35 eV off on average (16% of their size). That missed our marks, but beat predicting no change between like cases. The others' mean misses were: HISS 0.36 eV (17%), r²SCAN 0.39 eV (18%). At the Si and Ge of a channel, its barriers counted from H₂ in the gas were on average 0.33 eV too low (21%), and its energies to free an H atom 0.48 eV too high (18%). Some of the measured barriers count from H₂ dissolved in the oxide, which could move that first error by 0.1 eV (6%) either way. Those are all in Si, SiGe, SiC or SiO₂, and no other material's, passivant's or step's energy was checked. r²SCAN's anharmonic X–H stretches were on average 2.6% from 12 measured ones, some of them on free surfaces. That failed our check, as it did no better between like cases than predicting no change. Against 10 measured levels of dangling bonds at Si and SiC under SiO₂, HSE06 was 0.58 eV off on average (28% of the gap). That failed our check, as it did no better between like cases than predicting no change. On Si its +1/0 levels were on average 0.31 eV too low (28%), and its 0/−1 levels 0.13 eV too high (12%). On SiC those of a C adatom over a second-layer C, which may not be the measured centre, were 2.01 eV too high (62%). Against 46 measured levels of main-group defects in bulk crystals, placed in the middle of such stacks' channels, HSE06 gave a value for 43, and was 0.13 eV off on average (7% of the gap). That missed our marks, but beat predicting no change between like cases. Against 24 measured levels of transition metals placed likewise, HSE06 was 0.18 eV off on average (13% of the gap). That passed our check. Against 9 measured levels in insulators, which are less surely assigned, HSE06 gave a value for 7, and was 0.54 eV off on average (8% of the insulator's calculated gap), mostly too low. That missed our marks, but beat predicting no change between like cases. Against 36 measured valence offsets at insulators, HSE06 was 0.73 eV off on average (36% of their size), mostly too low. That missed our marks, but beat predicting no change between like cases. HSE06's isotropic hyperfine couplings were a median of 22% from 9 measured ones. That missed our marks, but beat predicting no change between like cases. On amorphous Al₂O₃ on bixbyite In₂O₃(001): The disorder of so small a cell leaves a built-in field of about 0.5 V/nm in the film, in HSE06, which shifts its levels with depth."], "members": [{"member": "2 F", "note": "At mid-gap HSE06 has the charge +2 when bare, and 0 with the passivant. Bare: In HSE06's charge +1 every held start rebonded, so that the defect left the site at which it was made, or spread into the glass. A level to a charge that stayed includes that rearrangement, which needn't be undone when the carrier returns. Bare: In r²SCAN charge +2 lies 2.63 eV lower, by its relaxation alone, once the defect has moved to a site nearby, which isn't counted here. ", "HSE06": 8.19, "HISS": 8.37, "r²SCAN": 9.68}, {"member": "2 H", "note": "At mid-gap HSE06 has the charge +2 when bare, and +4 with the passivant. In HSE06's charge +4 the passivant has left the vacancy's neighbours, and bonds only to O183 and O229. That charge's energies and levels are those of the open vacancy with the passivant beside it. Bare: In HSE06's charge +1 every held start rebonded, so that the defect left the site at which it was made, or spread into the glass. A level to a charge that stayed includes that rearrangement, which needn't be undone when the carrier returns. Bare: In r²SCAN charge +2 lies 4.05 eV lower, by its relaxation alone, once the defect has moved to a site nearby, which isn't counted here. With the passivant: In HSE06 these atoms have left their sites in the clean stack, by up to 1.6 Å: in charge +4, O175. The energies and levels of such a charge include that rearrangement. With the passivant: In HSE06's charge +4 the stack has rebonded well beyond the defect, and an atom over 5 Å away has moved by over 1 Å. Its energy and levels include that rearrangement. ", "HSE06": 7.78, "HISS": 7.98, "r²SCAN": 7.51}, {"member": "Cl", "note": "At mid-gap HSE06 has the charge +2 when bare, and +1 with the passivant. Bare: In HSE06's charge +1 every held start rebonded, so that the defect left the site at which it was made, or spread into the glass. A level to a charge that stayed includes that rearrangement, which needn't be undone when the carrier returns. Bare: In r²SCAN charge +2 lies 2.63 eV lower, by its relaxation alone, once the defect has moved to a site nearby, which isn't counted here. "}, {"member": "F", "note": "At mid-gap HSE06 has the charge +2 when bare, and +1 with the passivant. In HSE06's charge +1 the passivated vacancy has moved or spread, by the test that the bare one has. Such a charge's energies and levels include that rearrangement. Bare: In HSE06's charge +1 every held start rebonded, so that the defect left the site at which it was made, or spread into the glass. A level to a charge that stayed includes that rearrangement, which needn't be undone when the carrier returns. Bare: In r²SCAN charge +2 lies 2.63 eV lower, by its relaxation alone, once the defect has moved to a site nearby, which isn't counted here. With the passivant: In HSE06 these atoms have left their sites in the clean stack, by up to 2.1 Å: in charge +1, F231, Al136, Al164 and O229. The energies and levels of such a charge include that rearrangement. With the passivant: In HSE06's charge +1 the stack has rebonded well beyond the defect, and an atom over 5 Å away has moved by over 1 Å. Its energy and levels include that rearrangement.", "HSE06": 6.41, "HISS": 6.69, "r²SCAN": 7.24}, {"member": "H", "note": "At mid-gap HSE06 has the charge +2 when bare, and +3 with the passivant. In HSE06's charge +3 the passivant has left the vacancy's neighbours, and bonds only to O184. The vacancy has itself moved or spread, so that charge's energies and levels include a rearrangement. In HSE06's charge +2 the passivant is beyond a covalent bond's length from every atom of the stack. In HSE06's charge +2 and +1 the passivated vacancy has moved or spread, by the test that the bare one has. Such a charge's energies and levels include that rearrangement. This site's other passivants may count from the higher form, so their energies needn't compare with these. Bare: In HSE06's charge +2 and +1 the form given has rebonded, so that the defect left the site at which it was made, or spread into the glass. A level to a charge that stayed includes that rearrangement, which needn't be undone when the carrier returns. With the passivant: In HSE06 these atoms have left their sites in the clean stack, by up to 1.9 Å: in charge +3, Al136 and O229; in charge +2 and +1, O229. The energies and levels of such a charge include that rearrangement. With the passivant: In HSE06's charge +3, +2 and +1 the stack has rebonded well beyond the defect, and an atom over 5 Å away has moved by over 1 Å. Its energy and levels include that rearrangement.", "HSE06": 4.02, "HISS": 4.29, "r²SCAN": 3.63}, {"member": "N", "note": "At mid-gap HSE06 has the charge +2 when bare, and +4 with the passivant. In HSE06's charge +5 the passivant has left the vacancy's neighbours, and bonds only to O184 and O120. The vacancy has itself moved or spread, so that charge's energies and levels include a rearrangement, which the bare defect's may lack. In HSE06's charge +4 the passivant has left the vacancy's neighbours, and bonds only to O184. The vacancy has itself moved or spread, so that charge's energies and levels include a rearrangement, which the bare defect's may lack. In HSE06's charge +3, +2 and +1 the passivated vacancy has moved or spread, by the test that the bare one has. Such a charge's energies and levels include that rearrangement. Bare: In HSE06's charge +1 every held start rebonded, so that the defect left the site at which it was made, or spread into the glass. A level to a charge that stayed includes that rearrangement, which needn't be undone when the carrier returns. Bare: In r²SCAN charge +2 lies 2.47 eV lower, by its relaxation alone, once the defect has moved to a site nearby, which isn't counted here. With the passivant: In HSE06 these atoms have left their sites in the clean stack, by up to 4.3 Å: in charge +5 and +4, Al136, Al164 and O229; in charge +3 and +2, N231, Al136, Al164, O184 and O229; in charge +1, N231, Al136, Al164 and O229. The energies and levels of such a charge include that rearrangement. With the passivant: In charge +5 and −1 the atoms ended in different forms in HSE06 and r²SCAN, so part of their difference is one of structure. With the passivant: In HSE06's charge +5, +4, +3, +2 and +1 the stack has rebonded well beyond the defect, and an atom over 5 Å away has moved by over 1 Å. Its energy and levels include that rearrangement. ", "HSE06": 6.24, "HISS": 6.4, "r²SCAN": 6.0}]}, {"quantity": "the energy that passivation takes up, in eV, with atoms exchanged with their elements and the Fermi level at mid-gap in bixbyite In₂O₃", "methods_and_checks": ["Plane-wave PAW DFT, with waves that fade out about a cutoff of 510 eV and end at 561, the one k-point (¼, ¼, ¼) and 0.01 eV of Gaussian smearing. The meta-GGA r²SCAN and the screened hybrid HSE06 each relaxed all the atoms, at a fixed lattice. The learned potential PET-MAD proposed the forms. Each defect is in its lowest held charge, and a group such as OH is whole unless a note says otherwise. A layer's band edges are calculated apart, in the same functional on a k-mesh, and lined up by the potential at its inner atoms. They are the bulk material's, and lack a thin layer's confinement, though a monolayer's are those of the lone sheet. A crystal's have r²SCAN's shift from spin–orbit coupling, which nothing else has, and a glass's lie in the tails of its bands. Against 10 measured activation energies of H₂'s reaction with dangling bonds and of the H's loss, with zero-point terms, HSE06 was 0.35 eV off on average (16% of their size). That missed our marks, but beat predicting no change between like cases. The others' mean misses were: HISS 0.36 eV (17%), r²SCAN 0.39 eV (18%). At the Si and Ge of a channel, its barriers counted from H₂ in the gas were on average 0.33 eV too low (21%), and its energies to free an H atom 0.48 eV too high (18%). Some of the measured barriers count from H₂ dissolved in the oxide, which could move that first error by 0.1 eV (6%) either way. Those are all in Si, SiGe, SiC or SiO₂, and no other material's, passivant's or step's energy was checked. r²SCAN's anharmonic X–H stretches were on average 2.6% from 12 measured ones, some of them on free surfaces. That failed our check, as it did no better between like cases than predicting no change. Against 10 measured levels of dangling bonds at Si and SiC under SiO₂, HSE06 was 0.58 eV off on average (28% of the gap). That failed our check, as it did no better between like cases than predicting no change. On Si its +1/0 levels were on average 0.31 eV too low (28%), and its 0/−1 levels 0.13 eV too high (12%). On SiC those of a C adatom over a second-layer C, which may not be the measured centre, were 2.01 eV too high (62%). Against 46 measured levels of main-group defects in bulk crystals, placed in the middle of such stacks' channels, HSE06 gave a value for 43, and was 0.13 eV off on average (7% of the gap). That missed our marks, but beat predicting no change between like cases. Against 24 measured levels of transition metals placed likewise, HSE06 was 0.18 eV off on average (13% of the gap). That passed our check. Against 9 measured levels in insulators, which are less surely assigned, HSE06 gave a value for 7, and was 0.54 eV off on average (8% of the insulator's calculated gap), mostly too low. That missed our marks, but beat predicting no change between like cases. Against 36 measured valence offsets at insulators, HSE06 was 0.73 eV off on average (36% of their size), mostly too low. That missed our marks, but beat predicting no change between like cases. HSE06's isotropic hyperfine couplings were a median of 22% from 9 measured ones. That missed our marks, but beat predicting no change between like cases. On amorphous Al₂O₃ on bixbyite In₂O₃(001): The disorder of so small a cell leaves a built-in field of about 0.5 V/nm in the film, in HSE06, which shifts its levels with depth."], "members": [{"member": "2 F", "note": "At mid-gap HSE06 has the charge +2 when bare, and 0 with the passivant. Bare: In HSE06's charge +1 every held start rebonded, so that the defect left the site at which it was made, or spread into the glass. A level to a charge that stayed includes that rearrangement, which needn't be undone when the carrier returns. Bare: In r²SCAN charge +2 lies 2.63 eV lower, by its relaxation alone, once the defect has moved to a site nearby, which isn't counted here. ", "HSE06": -6.64, "HISS": -7.08, "r²SCAN": -7.96}, {"member": "2 H", "note": "At mid-gap HSE06 has the charge +2 when bare, and +4 with the passivant. In HSE06's charge +4 the passivant has left the vacancy's neighbours, and bonds only to O183 and O229. That charge's energies and levels are those of the open vacancy with the passivant beside it. Bare: In HSE06's charge +1 every held start rebonded, so that the defect left the site at which it was made, or spread into the glass. A level to a charge that stayed includes that rearrangement, which needn't be undone when the carrier returns. Bare: In r²SCAN charge +2 lies 4.05 eV lower, by its relaxation alone, once the defect has moved to a site nearby, which isn't counted here. With the passivant: In HSE06 these atoms have left their sites in the clean stack, by up to 1.6 Å: in charge +4, O175. The energies and levels of such a charge include that rearrangement. With the passivant: In HSE06's charge +4 the stack has rebonded well beyond the defect, and an atom over 5 Å away has moved by over 1 Å. Its energy and levels include that rearrangement. "}, {"member": "Cl", "note": "At mid-gap HSE06 has the charge +2 when bare, and +1 with the passivant. Bare: In HSE06's charge +1 every held start rebonded, so that the defect left the site at which it was made, or spread into the glass. A level to a charge that stayed includes that rearrangement, which needn't be undone when the carrier returns. Bare: In r²SCAN charge +2 lies 2.63 eV lower, by its relaxation alone, once the defect has moved to a site nearby, which isn't counted here. "}, {"member": "F", "note": "At mid-gap HSE06 has the charge +2 when bare, and +1 with the passivant. In HSE06's charge +1 the passivated vacancy has moved or spread, by the test that the bare one has. Such a charge's energies and levels include that rearrangement. Bare: In HSE06's charge +1 every held start rebonded, so that the defect left the site at which it was made, or spread into the glass. A level to a charge that stayed includes that rearrangement, which needn't be undone when the carrier returns. Bare: In r²SCAN charge +2 lies 2.63 eV lower, by its relaxation alone, once the defect has moved to a site nearby, which isn't counted here. With the passivant: In HSE06 these atoms have left their sites in the clean stack, by up to 2.1 Å: in charge +1, F231, Al136, Al164 and O229. The energies and levels of such a charge include that rearrangement. With the passivant: In HSE06's charge +1 the stack has rebonded well beyond the defect, and an atom over 5 Å away has moved by over 1 Å. Its energy and levels include that rearrangement.", "HSE06": -5.63, "HISS": -6.04, "r²SCAN": -6.38}, {"member": "H", "note": "At mid-gap HSE06 has the charge +2 when bare, and +3 with the passivant. In HSE06's charge +3 the passivant has left the vacancy's neighbours, and bonds only to O184. The vacancy has itself moved or spread, so that charge's energies and levels include a rearrangement. In HSE06's charge +2 the passivant is beyond a covalent bond's length from every atom of the stack. In HSE06's charge +2 and +1 the passivated vacancy has moved or spread, by the test that the bare one has. Such a charge's energies and levels include that rearrangement. This site's other passivants may count from the higher form, so their energies needn't compare with these. Bare: In HSE06's charge +2 and +1 the form given has rebonded, so that the defect left the site at which it was made, or spread into the glass. A level to a charge that stayed includes that rearrangement, which needn't be undone when the carrier returns. With the passivant: In HSE06 these atoms have left their sites in the clean stack, by up to 1.9 Å: in charge +3, Al136 and O229; in charge +2 and +1, O229. The energies and levels of such a charge include that rearrangement. With the passivant: In HSE06's charge +3, +2 and +1 the stack has rebonded well beyond the defect, and an atom over 5 Å away has moved by over 1 Å. Its energy and levels include that rearrangement.", "HSE06": -1.75, "HISS": -2.03, "r²SCAN": -1.3}, {"member": "N", "note": "At mid-gap HSE06 has the charge +2 when bare, and +4 with the passivant. In HSE06's charge +5 the passivant has left the vacancy's neighbours, and bonds only to O184 and O120. The vacancy has itself moved or spread, so that charge's energies and levels include a rearrangement, which the bare defect's may lack. In HSE06's charge +4 the passivant has left the vacancy's neighbours, and bonds only to O184. The vacancy has itself moved or spread, so that charge's energies and levels include a rearrangement, which the bare defect's may lack. In HSE06's charge +3, +2 and +1 the passivated vacancy has moved or spread, by the test that the bare one has. Such a charge's energies and levels include that rearrangement. Bare: In HSE06's charge +1 every held start rebonded, so that the defect left the site at which it was made, or spread into the glass. A level to a charge that stayed includes that rearrangement, which needn't be undone when the carrier returns. Bare: In r²SCAN charge +2 lies 2.47 eV lower, by its relaxation alone, once the defect has moved to a site nearby, which isn't counted here. With the passivant: In HSE06 these atoms have left their sites in the clean stack, by up to 4.3 Å: in charge +5 and +4, Al136, Al164 and O229; in charge +3 and +2, N231, Al136, Al164, O184 and O229; in charge +1, N231, Al136, Al164 and O229. The energies and levels of such a charge include that rearrangement. With the passivant: In charge +5 and −1 the atoms ended in different forms in HSE06 and r²SCAN, so part of their difference is one of structure. With the passivant: In HSE06's charge +5, +4, +3, +2 and +1 the stack has rebonded well beyond the defect, and an atom over 5 Å away has moved by over 1 Å. Its energy and levels include that rearrangement. ", "r²SCAN": -1.21}]}, {"quantity": "the level +2/0 with the passivant, in eV over the valence edge of bixbyite In₂O₃", "methods_and_checks": ["Plane-wave PAW DFT, with waves that fade out about a cutoff of 510 eV and end at 561, the one k-point (¼, ¼, ¼) and 0.01 eV of Gaussian smearing. The meta-GGA r²SCAN and the screened hybrid HSE06 each relaxed all the atoms, at a fixed lattice. The learned potential PET-MAD proposed the forms. Each defect is in its lowest held charge, and a group such as OH is whole unless a note says otherwise. A layer's band edges are calculated apart, in the same functional on a k-mesh, and lined up by the potential at its inner atoms. They are the bulk material's, and lack a thin layer's confinement, though a monolayer's are those of the lone sheet. A crystal's have r²SCAN's shift from spin–orbit coupling, which nothing else has, and a glass's lie in the tails of its bands. Against 10 measured activation energies of H₂'s reaction with dangling bonds and of the H's loss, with zero-point terms, HSE06 was 0.35 eV off on average (16% of their size). That missed our marks, but beat predicting no change between like cases. The others' mean misses were: HISS 0.36 eV (17%), r²SCAN 0.39 eV (18%). At the Si and Ge of a channel, its barriers counted from H₂ in the gas were on average 0.33 eV too low (21%), and its energies to free an H atom 0.48 eV too high (18%). Some of the measured barriers count from H₂ dissolved in the oxide, which could move that first error by 0.1 eV (6%) either way. Those are all in Si, SiGe, SiC or SiO₂, and no other material's, passivant's or step's energy was checked. r²SCAN's anharmonic X–H stretches were on average 2.6% from 12 measured ones, some of them on free surfaces. That failed our check, as it did no better between like cases than predicting no change. Against 10 measured levels of dangling bonds at Si and SiC under SiO₂, HSE06 was 0.58 eV off on average (28% of the gap). That failed our check, as it did no better between like cases than predicting no change. On Si its +1/0 levels were on average 0.31 eV too low (28%), and its 0/−1 levels 0.13 eV too high (12%). On SiC those of a C adatom over a second-layer C, which may not be the measured centre, were 2.01 eV too high (62%). Against 46 measured levels of main-group defects in bulk crystals, placed in the middle of such stacks' channels, HSE06 gave a value for 43, and was 0.13 eV off on average (7% of the gap). That missed our marks, but beat predicting no change between like cases. Against 24 measured levels of transition metals placed likewise, HSE06 was 0.18 eV off on average (13% of the gap). That passed our check. Against 9 measured levels in insulators, which are less surely assigned, HSE06 gave a value for 7, and was 0.54 eV off on average (8% of the insulator's calculated gap), mostly too low. That missed our marks, but beat predicting no change between like cases. Against 36 measured valence offsets at insulators, HSE06 was 0.73 eV off on average (36% of their size), mostly too low. That missed our marks, but beat predicting no change between like cases. HSE06's isotropic hyperfine couplings were a median of 22% from 9 measured ones. That missed our marks, but beat predicting no change between like cases. On amorphous Al₂O₃ on bixbyite In₂O₃(001): The disorder of so small a cell leaves a built-in field of about 0.5 V/nm in the film, in HSE06, which shifts its levels with depth."], "members": [{"member": "2 H", "note": "In HSE06's charge +4 the passivant has left the vacancy's neighbours, and bonds only to O183 and O229. That charge's energies and levels are those of the open vacancy with the passivant beside it. Bare: In HSE06's charge +1 every held start rebonded, so that the defect left the site at which it was made, or spread into the glass. A level to a charge that stayed includes that rearrangement, which needn't be undone when the carrier returns. Bare: In r²SCAN charge +2 lies 4.05 eV lower, by its relaxation alone, once the defect has moved to a site nearby, which isn't counted here. With the passivant: In HSE06 these atoms have left their sites in the clean stack, by up to 1.6 Å: in charge +4, O175. The energies and levels of such a charge include that rearrangement. With the passivant: In HSE06's charge +4 the stack has rebonded well beyond the defect, and an atom over 5 Å away has moved by over 1 Å. Its energy and levels include that rearrangement. ", "HSE06": 3.65, "HISS": 4.22, "TASK": 2.99, "r²SCAN": 2.8}, {"member": "N", "note": "In HSE06's charge +5 the passivant has left the vacancy's neighbours, and bonds only to O184 and O120. The vacancy has itself moved or spread, so that charge's energies and levels include a rearrangement, which the bare defect's may lack. In HSE06's charge +4 the passivant has left the vacancy's neighbours, and bonds only to O184. The vacancy has itself moved or spread, so that charge's energies and levels include a rearrangement, which the bare defect's may lack. In HSE06's charge +3, +2 and +1 the passivated vacancy has moved or spread, by the test that the bare one has. Such a charge's energies and levels include that rearrangement. Bare: In HSE06's charge +1 every held start rebonded, so that the defect left the site at which it was made, or spread into the glass. A level to a charge that stayed includes that rearrangement, which needn't be undone when the carrier returns. Bare: In r²SCAN charge +2 lies 2.47 eV lower, by its relaxation alone, once the defect has moved to a site nearby, which isn't counted here. With the passivant: In HSE06 these atoms have left their sites in the clean stack, by up to 4.3 Å: in charge +5 and +4, Al136, Al164 and O229; in charge +3 and +2, N231, Al136, Al164, O184 and O229; in charge +1, N231, Al136, Al164 and O229. The energies and levels of such a charge include that rearrangement. With the passivant: In charge +5 and −1 the atoms ended in different forms in HSE06 and r²SCAN, so part of their difference is one of structure. With the passivant: In HSE06's charge +5, +4, +3, +2 and +1 the stack has rebonded well beyond the defect, and an atom over 5 Å away has moved by over 1 Å. Its energy and levels include that rearrangement. ", "HSE06": 2.52, "HISS": 3.05, "TASK": 1.69, "r²SCAN": 1.66}], "agreement": {"margin": 0.05, "HISS against HSE06": {"on_each_member's_sign": {"agree": 2, "disagree": 0}, "on_each_pair's_order": {"agree": 1, "disagree": 0}, "mean_difference": 0.55, "mean_absolute_difference_as_percent_of_the_mean_size": 17.8, "mean_absolute_difference_in_changes_between_members_as_percent_of_their_mean_size": 3.5}, "TASK against HSE06": {"on_each_member's_sign": {"agree": 2, "disagree": 0}, "on_each_pair's_order": {"agree": 1, "disagree": 0}, "mean_difference": -0.745, "mean_absolute_difference_as_percent_of_the_mean_size": 24.1, "mean_absolute_difference_in_changes_between_members_as_percent_of_their_mean_size": 15.0}, "r²SCAN against HSE06": {"on_each_member's_sign": {"agree": 2, "disagree": 0}, "on_each_pair's_order": {"agree": 1, "disagree": 0}, "mean_difference": -0.855, "mean_absolute_difference_as_percent_of_the_mean_size": 27.7, "mean_absolute_difference_in_changes_between_members_as_percent_of_their_mean_size": 0.9}}}, {"quantity": "the level +3/+2 with the passivant, in eV over the valence edge of bixbyite In₂O₃", "methods_and_checks": ["Plane-wave PAW DFT, with waves that fade out about a cutoff of 510 eV and end at 561, the one k-point (¼, ¼, ¼) and 0.01 eV of Gaussian smearing. The meta-GGA r²SCAN and the screened hybrid HSE06 each relaxed all the atoms, at a fixed lattice. The learned potential PET-MAD proposed the forms. Each defect is in its lowest held charge, and a group such as OH is whole unless a note says otherwise. A layer's band edges are calculated apart, in the same functional on a k-mesh, and lined up by the potential at its inner atoms. They are the bulk material's, and lack a thin layer's confinement, though a monolayer's are those of the lone sheet. A crystal's have r²SCAN's shift from spin–orbit coupling, which nothing else has, and a glass's lie in the tails of its bands. Against 10 measured activation energies of H₂'s reaction with dangling bonds and of the H's loss, with zero-point terms, HSE06 was 0.35 eV off on average (16% of their size). That missed our marks, but beat predicting no change between like cases. The others' mean misses were: HISS 0.36 eV (17%), r²SCAN 0.39 eV (18%). At the Si and Ge of a channel, its barriers counted from H₂ in the gas were on average 0.33 eV too low (21%), and its energies to free an H atom 0.48 eV too high (18%). Some of the measured barriers count from H₂ dissolved in the oxide, which could move that first error by 0.1 eV (6%) either way. Those are all in Si, SiGe, SiC or SiO₂, and no other material's, passivant's or step's energy was checked. r²SCAN's anharmonic X–H stretches were on average 2.6% from 12 measured ones, some of them on free surfaces. That failed our check, as it did no better between like cases than predicting no change. Against 10 measured levels of dangling bonds at Si and SiC under SiO₂, HSE06 was 0.58 eV off on average (28% of the gap). That failed our check, as it did no better between like cases than predicting no change. On Si its +1/0 levels were on average 0.31 eV too low (28%), and its 0/−1 levels 0.13 eV too high (12%). On SiC those of a C adatom over a second-layer C, which may not be the measured centre, were 2.01 eV too high (62%). Against 46 measured levels of main-group defects in bulk crystals, placed in the middle of such stacks' channels, HSE06 gave a value for 43, and was 0.13 eV off on average (7% of the gap). That missed our marks, but beat predicting no change between like cases. Against 24 measured levels of transition metals placed likewise, HSE06 was 0.18 eV off on average (13% of the gap). That passed our check. Against 9 measured levels in insulators, which are less surely assigned, HSE06 gave a value for 7, and was 0.54 eV off on average (8% of the insulator's calculated gap), mostly too low. That missed our marks, but beat predicting no change between like cases. Against 36 measured valence offsets at insulators, HSE06 was 0.73 eV off on average (36% of their size), mostly too low. That missed our marks, but beat predicting no change between like cases. HSE06's isotropic hyperfine couplings were a median of 22% from 9 measured ones. That missed our marks, but beat predicting no change between like cases. On amorphous Al₂O₃ on bixbyite In₂O₃(001): The disorder of so small a cell leaves a built-in field of about 0.5 V/nm in the film, in HSE06, which shifts its levels with depth."], "members": [{"member": "H", "note": "In HSE06 these two charges are never the lowest together. In HSE06's charge +3 the passivant has left the vacancy's neighbours, and bonds only to O184. The vacancy has itself moved or spread, so that charge's energies and levels include a rearrangement. In HSE06's charge +2 the passivant is beyond a covalent bond's length from every atom of the stack. In HSE06's charge +2 and +1 the passivated vacancy has moved or spread, by the test that the bare one has. Such a charge's energies and levels include that rearrangement. This site's other passivants may count from the higher form, so their energies needn't compare with these. Bare: In HSE06's charge +2 and +1 the form given has rebonded, so that the defect left the site at which it was made, or spread into the glass. A level to a charge that stayed includes that rearrangement, which needn't be undone when the carrier returns. With the passivant: In HSE06 these atoms have left their sites in the clean stack, by up to 1.9 Å: in charge +3, Al136 and O229; in charge +2 and +1, O229. The energies and levels of such a charge include that rearrangement. With the passivant: In HSE06's charge +3, +2 and +1 the stack has rebonded well beyond the defect, and an atom over 5 Å away has moved by over 1 Å. Its energy and levels include that rearrangement.", "HSE06": 5.67, "HISS": 6.44, "TASK": 5.0, "r²SCAN": 4.65}, {"member": "N", "note": "In HSE06's charge +5 the passivant has left the vacancy's neighbours, and bonds only to O184 and O120. The vacancy has itself moved or spread, so that charge's energies and levels include a rearrangement, which the bare defect's may lack. In HSE06's charge +4 the passivant has left the vacancy's neighbours, and bonds only to O184. The vacancy has itself moved or spread, so that charge's energies and levels include a rearrangement, which the bare defect's may lack. In HSE06's charge +3, +2 and +1 the passivated vacancy has moved or spread, by the test that the bare one has. Such a charge's energies and levels include that rearrangement. Bare: In HSE06's charge +1 every held start rebonded, so that the defect left the site at which it was made, or spread into the glass. A level to a charge that stayed includes that rearrangement, which needn't be undone when the carrier returns. Bare: In r²SCAN charge +2 lies 2.47 eV lower, by its relaxation alone, once the defect has moved to a site nearby, which isn't counted here. With the passivant: In HSE06 these atoms have left their sites in the clean stack, by up to 4.3 Å: in charge +5 and +4, Al136, Al164 and O229; in charge +3 and +2, N231, Al136, Al164, O184 and O229; in charge +1, N231, Al136, Al164 and O229. The energies and levels of such a charge include that rearrangement. With the passivant: In charge +5 and −1 the atoms ended in different forms in HSE06 and r²SCAN, so part of their difference is one of structure. With the passivant: In HSE06's charge +5, +4, +3, +2 and +1 the stack has rebonded well beyond the defect, and an atom over 5 Å away has moved by over 1 Å. Its energy and levels include that rearrangement. "}]}, {"quantity": "the level +2/+1 with the passivant, in eV over the valence edge of bixbyite In₂O₃", "methods_and_checks": ["Plane-wave PAW DFT, with waves that fade out about a cutoff of 510 eV and end at 561, the one k-point (¼, ¼, ¼) and 0.01 eV of Gaussian smearing. The meta-GGA r²SCAN and the screened hybrid HSE06 each relaxed all the atoms, at a fixed lattice. The learned potential PET-MAD proposed the forms. Each defect is in its lowest held charge, and a group such as OH is whole unless a note says otherwise. A layer's band edges are calculated apart, in the same functional on a k-mesh, and lined up by the potential at its inner atoms. They are the bulk material's, and lack a thin layer's confinement, though a monolayer's are those of the lone sheet. A crystal's have r²SCAN's shift from spin–orbit coupling, which nothing else has, and a glass's lie in the tails of its bands. Against 10 measured activation energies of H₂'s reaction with dangling bonds and of the H's loss, with zero-point terms, HSE06 was 0.35 eV off on average (16% of their size). That missed our marks, but beat predicting no change between like cases. The others' mean misses were: HISS 0.36 eV (17%), r²SCAN 0.39 eV (18%). At the Si and Ge of a channel, its barriers counted from H₂ in the gas were on average 0.33 eV too low (21%), and its energies to free an H atom 0.48 eV too high (18%). Some of the measured barriers count from H₂ dissolved in the oxide, which could move that first error by 0.1 eV (6%) either way. Those are all in Si, SiGe, SiC or SiO₂, and no other material's, passivant's or step's energy was checked. r²SCAN's anharmonic X–H stretches were on average 2.6% from 12 measured ones, some of them on free surfaces. That failed our check, as it did no better between like cases than predicting no change. Against 10 measured levels of dangling bonds at Si and SiC under SiO₂, HSE06 was 0.58 eV off on average (28% of the gap). That failed our check, as it did no better between like cases than predicting no change. On Si its +1/0 levels were on average 0.31 eV too low (28%), and its 0/−1 levels 0.13 eV too high (12%). On SiC those of a C adatom over a second-layer C, which may not be the measured centre, were 2.01 eV too high (62%). Against 46 measured levels of main-group defects in bulk crystals, placed in the middle of such stacks' channels, HSE06 gave a value for 43, and was 0.13 eV off on average (7% of the gap). That missed our marks, but beat predicting no change between like cases. Against 24 measured levels of transition metals placed likewise, HSE06 was 0.18 eV off on average (13% of the gap). That passed our check. Against 9 measured levels in insulators, which are less surely assigned, HSE06 gave a value for 7, and was 0.54 eV off on average (8% of the insulator's calculated gap), mostly too low. That missed our marks, but beat predicting no change between like cases. Against 36 measured valence offsets at insulators, HSE06 was 0.73 eV off on average (36% of their size), mostly too low. That missed our marks, but beat predicting no change between like cases. HSE06's isotropic hyperfine couplings were a median of 22% from 9 measured ones. That missed our marks, but beat predicting no change between like cases. On amorphous Al₂O₃ on bixbyite In₂O₃(001): The disorder of so small a cell leaves a built-in field of about 0.5 V/nm in the film, in HSE06, which shifts its levels with depth."], "members": [{"member": "H", "note": "In HSE06 these two charges are never the lowest together. In HSE06's charge +3 the passivant has left the vacancy's neighbours, and bonds only to O184. The vacancy has itself moved or spread, so that charge's energies and levels include a rearrangement. In HSE06's charge +2 the passivant is beyond a covalent bond's length from every atom of the stack. In HSE06's charge +2 and +1 the passivated vacancy has moved or spread, by the test that the bare one has. Such a charge's energies and levels include that rearrangement. This site's other passivants may count from the higher form, so their energies needn't compare with these. Bare: In HSE06's charge +2 and +1 the form given has rebonded, so that the defect left the site at which it was made, or spread into the glass. A level to a charge that stayed includes that rearrangement, which needn't be undone when the carrier returns. With the passivant: In HSE06 these atoms have left their sites in the clean stack, by up to 1.9 Å: in charge +3, Al136 and O229; in charge +2 and +1, O229. The energies and levels of such a charge include that rearrangement. With the passivant: In HSE06's charge +3, +2 and +1 the stack has rebonded well beyond the defect, and an atom over 5 Å away has moved by over 1 Å. Its energy and levels include that rearrangement.", "HSE06": 1.12, "HISS": 1.7, "TASK": 0.22, "r²SCAN": 0.46}, {"member": "N", "note": "In HSE06 these two charges are never the lowest together. In HSE06's charge +5 the passivant has left the vacancy's neighbours, and bonds only to O184 and O120. The vacancy has itself moved or spread, so that charge's energies and levels include a rearrangement, which the bare defect's may lack. In HSE06's charge +4 the passivant has left the vacancy's neighbours, and bonds only to O184. The vacancy has itself moved or spread, so that charge's energies and levels include a rearrangement, which the bare defect's may lack. In HSE06's charge +3, +2 and +1 the passivated vacancy has moved or spread, by the test that the bare one has. Such a charge's energies and levels include that rearrangement. Bare: In HSE06's charge +1 every held start rebonded, so that the defect left the site at which it was made, or spread into the glass. A level to a charge that stayed includes that rearrangement, which needn't be undone when the carrier returns. Bare: In r²SCAN charge +2 lies 2.47 eV lower, by its relaxation alone, once the defect has moved to a site nearby, which isn't counted here. With the passivant: In HSE06 these atoms have left their sites in the clean stack, by up to 4.3 Å: in charge +5 and +4, Al136, Al164 and O229; in charge +3 and +2, N231, Al136, Al164, O184 and O229; in charge +1, N231, Al136, Al164 and O229. The energies and levels of such a charge include that rearrangement. With the passivant: In charge +5 and −1 the atoms ended in different forms in HSE06 and r²SCAN, so part of their difference is one of structure. With the passivant: In HSE06's charge +5, +4, +3, +2 and +1 the stack has rebonded well beyond the defect, and an atom over 5 Å away has moved by over 1 Å. Its energy and levels include that rearrangement. ", "HSE06": 3.04, "HISS": 3.6, "TASK": 2.5, "r²SCAN": 2.32}], "agreement": {"margin": 0.05, "HISS against HSE06": {"on_each_member's_sign": {"agree": 2, "disagree": 0}, "on_each_pair's_order": {"agree": 1, "disagree": 0}, "mean_difference": 0.57, "mean_absolute_difference_as_percent_of_the_mean_size": 27.4, "mean_absolute_difference_in_changes_between_members_as_percent_of_their_mean_size": 1.0}, "TASK against HSE06": {"on_each_member's_sign": {"agree": 2, "disagree": 0}, "on_each_pair's_order": {"agree": 1, "disagree": 0}, "mean_difference": -0.72, "mean_absolute_difference_as_percent_of_the_mean_size": 34.6, "mean_absolute_difference_in_changes_between_members_as_percent_of_their_mean_size": 18.8}, "r²SCAN against HSE06": {"on_each_member's_sign": {"agree": 2, "disagree": 0}, "on_each_pair's_order": {"agree": 1, "disagree": 0}, "mean_difference": -0.69, "mean_absolute_difference_as_percent_of_the_mean_size": 33.2, "mean_absolute_difference_in_changes_between_members_as_percent_of_their_mean_size": 3.1}}}]}